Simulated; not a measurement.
{"formula": "Mg2RuO4", "space_group": "P4_122", "property": "lattice thermal conductivity", "of": {"temperature_K": 600}, "method": {"name": "the phonons' Boltzmann equation with three-phonon, four-phonon and isotope scattering but none by spins, and wave-like tunnelling between branches, on forces from r²SCAN", "program": "The DFT code, phono3py 4.13 and FourPhonon 1.3, with our own scripts for the force constants", "known_error": "Our test against measurement left out runs that failed such a check."}, "notes": ["Those differ slightly, which adds to the error of any difference between the runs, and can by itself fail a check.", "The crystal is taken as perfectly ordered, and any mixing of its elements on one kind of site, as in a solid solution, would usually lower the conductivity, and greatly if their masses differ widely.", "The forces are those of the antiferromagnetic state that was calculated, at 0 K. Heat that the spins carry is left out, and so is their scattering of phonons. That scattering would lower the lattice's part, above all where the spins are disordered. In our test at 300 K, MnF₂, MnO and MnTe, and NiO and Fe₂O₃ with a U, came out at 0.7 to 1.4 times their measured conductivities, but Cr₂O₃ at 3.4 times.", "An element's sites are numbered in the order in which the structure lists them.", "Wavevectors q are in the reciprocal axes of the conventional cell.", "The remaining notes are on the crystal's structure and ground state.", "r²SCAN can choose the wrong magnetic order, or give one to a crystal that really has none."], "caution": "Some of these results are doubtful; see the notes after them.", "structure": {"cell": {"a": 6.006, "c": 8.396}, "sites": [["Mg", "4a", 0, 0.2555, 0], ["Mg", "4c", 0.2374, 0.2374, 0.375], ["Ru", "4b", 0.5, 0.2623, 0], ["O", "8d", 0.0352, 0.2616, 0.7546], ["O", "8d", 0.2539, 0.4932, 0.993]], "relaxed_in": "r²SCAN", "starting_structure": "a calculated one from the Alexandria database"}, "values": {"conductivity_W_per_m_K": null}, "ground_state": {"method": "r²SCAN", "program": "dft", "energy_above_hull_meV_per_atom": 35, "magnetic_order": "antiferromagnetic"}, "notes_on_the_results": {"notes": ["The conductivity isn't settled, since the fitted force constants miss the harmonic forces by 59.2%, where the limit is 5%. That is a failure of the fit, which in a magnet or a metal can come of the electrons changing their state as the atoms move.", "The fitted force constants miss the cubic forces by 25.6%, where the limit is 25%. That is a failure of the fit, which in a magnet or a metal can come of the electrons changing their state as the atoms move. Its phonons' widths are on average 99.7% of their frequencies, counting none as over 100%, where we trust this perturbation theory only up to 8%. The solution itself came to 0.16 W/(m K), as a mean over directions. That and the figures below may be far off, and count as no values. In our tests, crystals that were too anharmonic mostly came out at 0.4 to 0.9 times their measured conductivities, but CuI at 4 times. The force constants were fitted to the forces in 26 randomly displaced supercells, with Born charges found by perturbation theory with PBEsol+U, on the crystal as relaxed in that, with a U of 3.5 eV on Ru.", "By direction, the solution came to 0.16 W/(m K) in the plane of a and b, and 0.15 along c.", "The heat capacity is 3.62 MJ/(m³ K). In displacements as large as classical thermal motion's, the cubic forces are 22% of the harmonic ones. The strongest bonds set that figure, which says little of a loosely held atom. Over all the modes, most of which carry little heat, the phonons' widths are on average 99.7% of their frequencies. Four-phonon collisions make 79% of the scattering of those that carry the heat.", "Half of the heat is carried by phonons below 54 cm⁻¹, and nine tenths below 472, in a spectrum that reaches 666 and whose widest gap runs from 365 to 399. Half is carried by free paths of over 0.15 nm, in modes that hold 0.34% of the heat capacity. Half is carried by phonons that are faster than 3.4 km/s, and half by those that live longer than 0.04 ps. These medians follow whichever modes still carry the heat, so more scattering can raise them.", "By frequency, in steps of 100 cm⁻¹ from zero, the shares of the heat are 82, 3, 1, 1, 3, 5 and 5%. By branch, counted from the lowest at each wavevector, the first 6 carry 34, 28, 18, 2, 1 and 1%, and the other 78 together 15%.", "These are the 8 modes with the largest shares of the heat on this mesh of 245 wavevectors, each with its number of equivalent wavevectors, its frequency, speed and lifetime, and their joint share: branch 1 at q = (1/7, 0, 0), ×4, 30 cm⁻¹, 3.6 km/s, 0.22 ps, 10.1%; branch 2 at q = (1/7, 0, 1/5), ×8, 45 cm⁻¹, 3.6 km/s, 0.07 ps, 5.7%; branch 3 at q = (1/7, 0, 0), ×4, 41 cm⁻¹, 4.9 km/s, 0.06 ps, 5.0%; branch 2 at q = (1/7, 0, 0), ×4, 32 cm⁻¹, 3.9 km/s, 0.09 ps, 4.9%; branch 3 at q = (1/7, 0, 1/5), ×8, 55 cm⁻¹, 4.4 km/s, 0.03 ps, 4.0%; branch 1 at q = (1/7, 0, 1/5), ×8, 42 cm⁻¹, 3.5 km/s, 0.05 ps, 3.9%; branch 2 at q = (0, 0, 1/5), ×2, 35 cm⁻¹, 3.9 km/s, 0.13 ps, 3.4%; branch 1 at q = (1/7, 1/7, 1/5), ×8, 52 cm⁻¹, 3.4 km/s, 0.05 ps, 3.1%. The modes nearest Γ also stand for the longer waves that the mesh misses, so their shares, and those of the lowest frequencies, depend on the mesh. The four-phonon rates are sampled at random, so the lifetime and share of a mode that is scattered mostly that way can be far off.", "It would be 42% higher without four-phonon scattering, the same with one isotope of each element, and the same by relaxation times. Tunnelling between modes gives 92% of it, or 0.14 W/(m K), which is left out of the shares of the heat above. In grains of 100 nm, whose walls scatter every phonon, it is 0.16 W/(m K), or 100% as much. Of the heat in those grains, tunnelling aside, half is carried below 54 cm⁻¹ and nine tenths below 473, and the lowest three branches carry 80%. With the bulk crystal's tunnelling, the conductivity within such a grain is 0.16 W/(m K) along a, 0.16 along b and 0.15 along c. Tunnelling isn't calculated again for the mean values without four-phonon scattering, with one isotope of each element and in grains, but is held at 0.14 W/(m K).", "By the fitted force constants, the lowest optical mode at Γ is 115 cm⁻¹, moving the atoms mostly perpendicular to c, with 54% of its kinetic energy on Ru, 28% on O (19% on O2) and 18% on Mg (15% on Mg1); and the lowest mode of the waves that double the cell, at Z, is 70 cm⁻¹, moving the atoms mostly perpendicular to c, with 52% of its kinetic energy on Ru, 29% on O (16% on O2 and 13% on O1) and 19% on Mg (12% on Mg1).", "At 600 K its phonons are strongly damped. Heat then also shifts their frequencies, which is left out, and can change the value by a third or more.", "A separate calculation of its harmonic spectrum, by frozen waves, found no imaginary mode at its own wavevectors.", "The remaining notes are on the crystal's structure and ground state.", "Without a U, the gap in r²SCAN of a compound with moments on an open d shell can be several times too narrow.", "The ground state leaves out spin–orbit coupling, which is strong on Ru, and can change or remove the moments, and with them the order and any gap."]}, "run_times": {"this_property": ["Drawing of randomly displaced supercells: 4 s on 4 vCPUs (Intel Xeon).", "r²SCAN single point, 30 runs (spin-polarised): from 97 s (224 atoms, 2 k-points) to 14 min (280 atoms, 2×2×2 k-mesh) on 16 vCPUs (AMD EPYC), summing to 2.3 h.", "PBEsol+U single point, 3 runs (56 atoms, 3×3×3 k-mesh, spin-polarised): 1.9 to 2.2 min each on 4 vCPUs (AMD EPYC), summing to 6.2 min.", "PBEsol+U search for the lowest filling of the orbitals, 2 runs (56 atoms, 4 k-points, spin-polarised, light settings): 4.3 to 6.5 min each on 16 vCPUs (AMD EPYC).", "PBEsol+U single point, 3 runs (56 atoms, 3×3×3 k-mesh, spin-polarised): 60 s to 2.5 min each on 4 vCPUs (AMD EPYC), summing to 5.9 min.", "PBEsol+U single point, 2 runs (56 atoms, 3×3×3 k-mesh, spin-polarised): 22 to 23 s each on 16 vCPUs (AMD EPYC).", "PBEsol+U relaxation, 4 runs (56 atoms, spin-polarised): from 37 s (3×3×3 k-mesh, 2 steps) to 66 s (3×3×3 k-mesh, 6 steps) on 16 vCPUs (AMD EPYC), summing to 3.6 min.", "PBEsol+U single point with band energies, 2 runs (56 atoms, 96 k-points, spin-polarised): 60 s (bands at 8 k-points) and 99 s (bands at 32 k-points) on 16 vCPUs (AMD EPYC).", "PBEsol+U DFPT permittivity and Born charges with their ground state (56 atoms, 36 k-points, 144-point k-mesh for the field's response in a reduced basis, spin-polarised): 15 min on 32 vCPUs (AMD EPYC).", "phono3py and FourPhonon, phonon Boltzmann transport with three-phonon scattering and randomly sampled four-phonon processes, after a fit of force constants to given forces (28 atoms, 245 three-phonon q-points): 5.2 min on 16 vCPUs (Intel Xeon).", "Together these used 52 vCPU-hours."]}}